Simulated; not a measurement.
{"formula": "Sc2MgZr4", "space_group": "Cmmm", "property": "plasma frequency and Fermi velocity", "method": {"name": "r²SCAN", "program": "The DFT code and BoltzTraP2 26.3.1", "known_error": "In our tests on 28 metals, its plasma frequencies missed the measured ones by 13% in the median and were mostly too high, most of all in the magnets Fe and FeSn, at 1.7 and 2.6 times the measured."}, "notes": ["BoltzTraP2 interpolated the bands from 1518 irreducible k-points. The sums over the Fermi surface are at 300 K, without spin–orbit coupling. The plasma frequency is Drude's, unscreened. All electrons are taken to have one mean free path λ, which isn't calculated. Correlations that make electrons heavier are left out.", "These are the figures of the magnetic order that is given, and can change much with that order."], "caution": "The crystal's structure or ground state is in some doubt; see the notes after the results.", "structure": {"cell": {"a": 3.141, "b": 34.283, "c": 3.106}, "sites": [["Sc", "4i", 0, 0.2065, 0], ["Mg", "2c", 0.5, 0, 0.5], ["Zr", "4i", 0, 0.071, 0], ["Zr", "4j", 0, 0.3622, 0.5]], "relaxed_in": "r²SCAN", "starting_structure": "a calculated one from the Alexandria database"}, "values": {"plasma_frequency_eV": 2.78, "rms_fermi_velocity_1e5_m_per_s": 2.45, "resistivity_times_mean_free_path_1e-16_ohm_m2": 17.3, "lowest_plasma_frequency_eV": 1.95, "highest_plasma_frequency_eV": 3.14, "resistivity_times_mean_free_path_along_best_axis_1e-16_ohm_m2": 13.6, "resistivity_times_mean_free_path_along_worst_axis_1e-16_ohm_m2": 33.6, "spin_polarisation_of_current_percent": -8}, "ground_state": {"method": "r²SCAN", "program": "dft", "energy_above_hull_meV_per_atom": 117, "magnetic_order": "ferromagnetic", "kind_of_order_is_decided_in_this_method": false}, "notes_on_the_results": {"notes": ["The plasma frequency is 3.14 eV along c, 3.08 along a and 1.95 along b, with a root mean square of 2.78.", "The resistivity times λ is 13.6 × 10⁻¹⁶ Ω m² along c, 14.2 along a and 33.6 along b, with a harmonic mean of 17.3.", "The mean plasma frequency is 1.88 eV for the majority spin and 2.04 eV for the minority spin, which add in squares. In these sums the two spins have 0.51 and 0.67 states per eV and atom, with root-mean-square velocities of 2.52 and 2.39 × 10⁵ m/s. With one relaxation time, the current's spin polarisation is 8%, in favour of the minority spin.", "The remaining notes are on the crystal's structure and ground state.", "The magnetic order is undecided, since the lowest states are too close to rank with confidence. DFT often gives a metal weak moments that the real one lacks, so this one's may not be real."]}, "run_times": {"this_property": ["r²SCAN single point with band energies, 8 runs (7 atoms, 484 k-points, spin-polarised): from 16 s (bands at 96 k-points) to 30 s (bands at 759 k-points) on 16 vCPUs (AMD EPYC), summing to 3.4 min.", "BoltzTraP2, band interpolation and Boltzmann transport, 4 runs (7 atoms, 17 bands): from 5 s (96 irreducible k-points) to 17 s (1,518 irreducible k-points) on 4 vCPUs, summing to 36 s.", "Together these used 56 vCPU-minutes."]}}